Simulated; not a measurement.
{"formula": "ScMg2CBi", "space_group": "P4/mmm", "property": "Bader charges", "method": {"name": "r²SCAN, with Bader's analysis of the density", "program": "our DFT code", "known_error": "In our tests on over 100 crystals, our DFT code's and VASP's mean charges of an element differed by 0.01 e in the median, and by about 0.3 e at most, in perchlorates, where our DFT code's match a calculation with all the electrons."}, "notes": ["A Bader charge is not an oxidation state: in a salt it's usually smaller, and in an alloy it also counts how the atoms share the space.", "Our own script averages the atoms' charges, and gives any maximum of the density on a bond between two like atoms of a non-metal or metalloid to those atoms.", "Electrons between the atoms, as in an electride, count as an atom's unless the density has a maximum there.", "The values leave out spin–orbit coupling."], "values": {"mean_charges_e": {"Sc": 1.63, "Mg": 1.62, "C": -2.8, "Bi": -2.07}, "mean_basin_volumes_Å3": {"Sc": 11.4, "Mg": 6.1, "C": 23.6, "Bi": 44.2}}, "structure": {"cell": {"a": 4.448, "c": 4.622}, "sites": [["Sc", "1a", 0, 0, 0], ["Mg", "2e", 0, 0.5, 0.5], ["C", "1b", 0, 0, 0.5], ["Bi", "1c", 0.5, 0.5, 0]], "relaxed_in": "r²SCAN", "starting_structure": "a calculated one from the Alexandria database"}, "ground_state": {"method": "r²SCAN", "program": "our DFT code", "energy_above_hull_meV_per_atom": 2, "magnetic_order": "none"}, "run_times": {"this_property": ["Our DFT code, r²SCAN single point with Bader charges (5 atoms, 896 k-points): 12 s on 4 vCPUs (AMD EPYC)."]}}